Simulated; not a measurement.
{"formula": "WMoS4", "space_group": "Amm2", "property": "point defect", "of": {"defect": "S on W's site"}, "method": {"name": "DD-RSH-CAM supercell at one k-point, with the atoms held where r²SCAN+rVV10 left them after a search in PBEsol, and corrected for its size", "program": "VASP 6.6.1, with our DFT code for the band gap and the permittivities, and pydefect 0.10.1 for the correction", "known_error": "This sort of defect wasn't checked systematically, but donors' levels deeper than 0.1 eV were 0.4 eV from measured ones on average, and anion vacancies' 0.2 eV."}, "notes": ["Charges from +2 to −4 were calculated, in a supercell of 54 atoms whose images lie 9.5 Å apart. There, at one mean-value k-point, away from Γ, VASP relaxed 28 defect structures with PBEsol, and then, with r²SCAN+rVV10, the best at each charge that the defect held. A relaxation stops, often at its first step in the second functional, once it is predicted to gain under 4 meV more in the first or 8 meV in the second, and that gain is counted. One that runs out of steps may have up to 50 meV left. The size correction (after Kumagai and Oba) uses a static permittivity of 5.3 to 14.0 by axis.", "Only the nearest neighbours are listed, so longer bonds may be left out.", "The remaining notes are on the crystal's structure and ground state.", "The gap in r²SCAN+rVV10 is typically 20 to 30% too narrow, by our tests."], "caution": "Some of these results are doubtful; see the notes after them.", "structure": {"cell": {"a": 3.179, "b": 12.642, "c": 5.488}, "sites": [["W", "2a", 0, 0, 0], ["Mo", "2b", 0.5, 0, 0.4978], ["S", "4d", 0, 0.1233, 0.3319], ["S", "4e", 0.5, 0.1231, 0.8329]], "relaxed_in": "r²SCAN+rVV10", "starting_structure": "a calculated one from the Open Quantum Materials Database"}, "values": {"host_band_gap_eV": 1.58, "stable_charges": [0, -1, -2], "transition_levels": [{"charges": "0/-1", "above_valence_band_eV": 0.69, "below_conduction_band_eV": 0.88}, {"charges": "-1/-2", "above_valence_band_eV": 1.38, "below_conduction_band_eV": 0.2}]}, "ground_state": {"method": "r²SCAN+rVV10", "program": "our DFT code", "energy_above_hull_meV_per_atom": 3, "magnetic_order": "none"}, "notes_on_the_results": {"notes": ["VASP then ran DD-RSH-CAM on four of the defect's structures and on the perfect cell, with the atoms held. Those are the states that were stable in r²SCAN or might become so, and the hybrid hasn't tested any other charge. The valence-band top is the perfect cell's highest level, moved by r²SCAN's step from its k-point to the true top, and the gap of 1.6 eV is DD-RSH-CAM's by our DFT code. These values leave out spin–orbit coupling, which narrows the ground state's gap by 0.04 eV. DD-RSH-CAM's share of exact exchange falls from 100% at short range to 9% at long range, which is the inverse of the crystal's electronic permittivity, and is half way between at 0.3 Å. Where a band edge is made of d levels whose shell isn't full, DD-RSH-CAM's gap can be far too wide: by 1 to 3 eV in the monoxides from MnO to NiO (Liu et al., 2020, J. Phys.: Condens. Matter 32, 015502). In our tests it is 0.7 eV too wide in TiO₂, whose shell is empty, and in LiCoO₂, whose cobalt has no moment, it is 6.5 eV where HSE06 gives 4.2.", "As the Fermi level rises through the gap, the defect's charge goes from 0 to −1, then −2. (0/−1) lies 0.69 eV above the valence-band top and 0.88 eV below the conduction-band bottom. (−1/−2) lies 1.38 eV above the valence-band top and 0.20 eV below the conduction-band bottom. No positive state was found to be stable in the gap (though the crossing (+1/0) lies only 0.09 eV inside the valence band).", "Counting from the valence-band top, the study from r²SCAN+rVV10's energies, in HSE06's gap of 1.5 eV, has (0/−1) at 0.71 eV; (−1/−2) at 1.30 eV. That puts (0/−1) 0.83 eV and (−1/−2) 0.23 eV below HSE06's conduction-band bottom.", "At a charge of 0, it has 4 S at 2.28 to 2.31 Å, 1 W at 2.60 Å and 1 Mo at 2.60 Å, where W had 6 S at 2.40 Å (of which 2 S are now 3.07 Å away), and lies 0.8 Å off the site. At a charge of −1, with one unpaired electron and 61% of the atoms' spin on two Mo, it has 4 S at 2.30 Å, 1 W at 2.60 Å and 1 Mo at 2.60 Å, where W had 6 S at 2.40 Å (of which 2 S are now 3.06 Å away), and lies 0.7 Å off the site. At a charge of −2, it has 4 S at 2.30 Å, 1 W at 2.61 Å and 1 Mo at 2.61 Å, where W had 6 S at 2.40 Å (of which 2 S are now 3.06 Å away), and lies 0.7 Å off the site.", "That near the conduction-band bottom, and at so high a charge, (−1/−2) may not lie in the gap at all, given the error of the correction for the cell's size.", "The remaining notes are on the crystal's structure and ground state.", "The crystal's relaxation moved far from the starting structure."]}, "run_times": {"this_property": ["Our DFT code, r²SCAN DFPT permittivity and Born charges with their ground state (6 atoms, 168 k-points, further k-points of its own for the field's response): 8 s on 16 vCPUs (AMD EPYC).", "Our DFT code, RPA@r²SCAN dielectric matrix at one q-point with its ground state (6 atoms, 9 k-points, 990 empty bands, 150 eV screening cutoff): 16 s on 16 vCPUs (AMD EPYC).", "Our DFT code, DD-RSH-CAM single point (6 atoms, 150 k-points): 42 s on 16 vCPUs (AMD EPYC).", "Our DFT code, DD-RSH-CAM's screened stand-in single point with band energies (6 atoms, 150 k-points, bands at 4 k-points): 67 s on 16 vCPUs (AMD EPYC).", "Our DFT code, r²SCAN single point, 2 runs (6 atoms): 4 s (105 k-points) and 7 s (324 k-points) on 4 vCPUs (AMD EPYC).", "Our DFT code, r²SCAN single point with band energies, 4 runs (6 atoms): from 5 s (105 k-points, bands at 39 k-points) to 9 s (243 k-points, bands at 4 k-points) on 4 vCPUs (AMD EPYC), summing to 31 s.", "Our DFT code, HSE06 single point with band energies (6 atoms, 150 k-points, bands at 4 k-points): 50 s on 16 vCPUs (AMD EPYC).", "Our DFT code, r²SCAN DFPT Γ-point phonons, permittivity and Born charges with their ground state (6 atoms, 168 k-points, further k-points of its own for the field's response): 18 s on 16 vCPUs (AMD EPYC).", "pydefect, finite-size charge corrections, 31 runs: 2 to 4 s each on 4 vCPUs (AMD EPYC), summing to 76 s.", "Its runs, timed or not, include those on the perfect crystal, and the semilocal search for the defect's structures."]}}